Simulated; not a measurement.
{"material": "amorphous Zn₆₀Ga₁₅Sn₁₄In₁₁ oxide", "nominal_atomic_percent": {"Ga": 6.61, "In": 4.85, "O": 55.95, "Sn": 6.17, "Zn": 26.43}, "how_its_cells_were_made": "The learned potential PET-MAD-S 1.6 cooled 6 melts of about 101 atoms (starting temperature 2400 to 2800 K) at 53 to 61 K/ps, with its pressure corrected to DFT's, to 45% of their starting temperature, and then to 300 K in a few ps. VASP, in r²SCAN+rVV10 without spin, then relaxed each glass's atoms and volume at 0 K. Springs kept the hot anions from pairing. So fast a quench leaves more disorder than a real glass has, and the composition may really crystallise or unmix.", "cell": "Number 2 of 6. One cell's values scatter about the glass's.", "atoms_in_the_cell": {"Ga": 7, "In": 5, "O": 57, "Sn": 6, "Zn": 27}, "structure": {"method": "A learned potential's quench, last relaxed in r²SCAN+rVV10 by our DFT code.", "cubic_cell_side_angstrom": 10.665, "positions_angstrom": {"Ga": [[8.64, 1.05, 3.71], [1.72, 0.87, 0.51], [9.85, 3.64, 9.7], [2.53, 10.02, 8.17], [2.61, 9.68, 3.13], [6.68, 3.9, 0.63], [4.21, 7.19, 3.92]], "In": [[9.06, 4.5, 4.6], [9.94, 10.61, 8.98], [7.74, 8.26, 9.33], [3.24, 1.52, 5.5], [0.63, 9.93, 5.42]], "O": [[3.51, 5.76, 8.37], [10.27, 5.82, 5.75], [1.78, 9.95, 1.51], [3.53, 2.94, 8.52], [10.47, 5.24, 3.03], [10.36, 4.79, 0.35], [8.89, 3.53, 6.67], [0.48, 1.99, 1.34], [2.66, 8.45, 9.16], [1.42, 2.94, 6.07], [2.19, 3.23, 3.13], [6.21, 2.12, 0.04], [10.02, 0.39, 6.84], [8.17, 6.76, 7.81], [7.68, 10.2, 8.42], [7.2, 9.39, 3.23], [2.03, 0.44, 4.18], [4.45, 7.12, 5.76], [7.66, 6.19, 4.75], [10.1, 10.53, 3.51], [9.61, 8.63, 5.72], [0.47, 7.39, 0.88], [4.77, 0.16, 6.03], [9.98, 8.53, 8.77], [3.36, 1.61, 0.65], [6.06, 5.11, 7.22], [1.36, 0.43, 9.4], [2.12, 5.69, 5.7], [1.2, 8.48, 3.67], [2.56, 4.74, 0.71], [5.63, 6.76, 2.79], [4.31, 3.27, 5.28], [7.88, 1.48, 2.12], [9.74, 10.07, 0.49], [7.85, 4.76, 1.84], [2.09, 0.59, 6.93], [5.29, 3.91, 2.19], [8.03, 4.04, 9.6], [0.9, 6.47, 8.06], [7.14, 3.52, 4.45], [5.68, 7.87, 8.96], [9.31, 1.81, 9.7], [7.54, 0.71, 5.16], [5.49, 5.0, 10.46], [9.82, 2.44, 4.25], [3.76, 7.55, 0.88], [2.84, 6.17, 3.24], [6.23, 2.07, 7.66], [6.77, 8.8, 5.86], [4.27, 10.52, 8.97], [9.29, 7.69, 2.74], [5.91, 9.6, 0.62], [4.2, 9.03, 3.67], [5.18, 0.9, 3.24], [0.74, 3.69, 8.7], [7.93, 7.28, 0.46], [1.88, 8.73, 6.69]], "Sn": [[2.82, 6.99, 7.03], [9.31, 6.12, 1.45], [4.43, 8.82, 10.19], [10.54, 9.1, 2.05], [5.84, 10.1, 4.51], [9.96, 7.26, 7.11]], "Zn": [[2.58, 4.47, 9.48], [5.81, 0.07, 7.68], [0.93, 6.49, 4.18], [4.49, 1.81, 9.76], [0.85, 4.65, 6.87], [4.83, 3.63, 7.21], [6.4, 6.83, 6.21], [9.34, 1.27, 0.96], [0.9, 7.65, 9.68], [8.19, 8.03, 4.34], [6.62, 5.19, 3.38], [5.39, 5.94, 8.86], [4.69, 5.85, 1.28], [2.84, 4.39, 4.5], [7.26, 2.49, 6.08], [7.87, 4.79, 7.79], [3.54, 3.21, 1.7], [7.44, 2.09, 9.15], [5.57, 2.69, 3.73], [1.76, 2.16, 8.03], [8.27, 10.02, 6.48], [10.28, 2.2, 6.21], [0.81, 1.84, 3.37], [0.9, 4.03, 1.75], [6.74, 8.2, 1.78], [6.18, 0.67, 1.51], [2.16, 6.58, 1.41]]}}, "density": {"method": "The volume that VASP's r²SCAN+rVV10 gave after the learned potential's quench.", "known_error": "It was 4% from the measured density (root mean square) in 45 oxide glasses and dense films.", "g_per_cm3": 6.09}, "thermal_conductivity": {"method": "Calculated by the harmonic theory of Allen and Feldman, in r²SCAN+rVV10 without spin, by our plane-wave PAW DFT code. That relaxed the cell's atoms again at its volume, to 0.003 eV/Å, and found its force constants by perturbation theory, at 500 eV and Γ. They were interpolated to 4×4×4 wavevectors, with the long-ranged forces of the Born charges. A mode's diffusivity sums its couplings to the others by the heat flux, and we gave that sum's delta function a Gaussian's standard deviation of 0.94 meV, which is four spacings of the lower half of the modes. The modes have Bose–Einstein statistics, and the structure is frozen at every temperature. Anharmonicity, the long free paths of sound waves, any electrons' heat and a film's interfaces are left out.", "known_error": "It usually reads low, and it failed its check on films. For about 55 bulk oxide glasses at room temperature, it gave a median 0.8 of the measured value, and 0.65 to 1.1 for eight in ten. About a quarter of those were measured as diffusivities, which we multiplied by our own heat capacities. For 19 oxide and nitride films the median was 0.8 too, but that range was 0.5 to 1.6, and it predicted the changes between one laboratory's films no better than assuming none. In–Zn and In–Ga–Zn oxides read 0.45 to 0.75, and no oxide of Hf or Zr could be checked. Other temperatures are nearly unchecked, and the cold values can be much lower still, as Si₃N₄'s was at 100 K.", "at_300_k_w_per_m_k": 0.849, "along_x_y_and_z_at_300_k_w_per_m_k": [0.836, 0.906, 0.804], "by_temperature_w_per_m_k": {"100 K": 0.494, "150 K": 0.641, "200 K": 0.738, "250 K": 0.804, "300 K": 0.849, "400 K": 0.903, "500 K": 0.931, "600 K": 0.948}}, "dielectric_response": {"method": "Perturbation theory in r²SCAN+rVV10 by our DFT code, on a shifted 2×2×2 mesh, with the ions' part from the harmonic modes at Γ. One soft mode can dominate that part in a cell.", "known_error": "These weren't themselves checked against measurements. In 356 oxide cells both constants were a median 2% above those of a method in VASP, whose static constant erred by about 25% against measured oxides. That one was 1.6 to 1.8 times too high for five of nine films with much La or Zr, and only 0.4 to 0.6 of the four highest measured constants, those of Nb₂O₅, SrTa₂O₆, LaLuO₃ and a bismuth borate.", "electronic_dielectric_constant": 4.31, "static_dielectric_constant": 15.7, "mean_born_charges_e": {"Ga": 2.92, "In": 3.35, "O": -2.09, "Sn": 3.89, "Zn": 2.17}}, "run_times": ["r²SCAN+rVV10 relaxation, perturbation theory with a field and Allen–Feldman sums in our DFT code (102 atoms): 694 s on 16 vCPUs (AMD EPYC)."]}